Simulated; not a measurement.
{"formula": "Pt3Cu2Au", "space_group": "P-3m1", "property": "Bader charges", "method": {"name": "r²SCAN, with Bader's analysis of the density", "program": "our DFT code", "known_error": "In our tests on over 100 crystals, our DFT code's and VASP's mean charges of an element differed by 0.01 e in the median, and by about 0.3 e at most, in perchlorates, where our DFT code's match a calculation with all the electrons."}, "notes": ["Sites are numbered by element in the order of the structure's list, and are given only where an element's atoms differ by 0.05 e or more.", "A Bader charge is not an oxidation state: in a salt it's usually smaller, and in an alloy it also counts how the atoms share the space.", "Our own script averages the atoms' charges, and gives any maximum of the density on a bond between two like atoms of a non-metal or metalloid to those atoms.", "Electrons between the atoms, as in an electride, count as an atom's unless the density has a maximum there.", "The values leave out spin–orbit coupling."], "structure": {"cell": {"a": 2.757, "c": 13.261}, "sites": [["Pt", "1a", 0, 0, 0], ["Pt", "2d", "1/3", "2/3", 0.3149], ["Cu", "2d", "1/3", "2/3", 0.8418], ["Au", "1b", 0, 0, 0.5]], "relaxed_in": "r²SCAN", "starting_structure": "a calculated one from the Open Quantum Materials Database"}, "values": {"mean_charges_e": {"Pt": -0.26, "Cu": 0.37, "Au": 0.04}, "charges_of_unlike_sites_e": {"Pt1": -0.35, "Pt2": -0.21}, "mean_basin_volumes_Å3": {"Pt": 16.5, "Cu": 10.8, "Au": 16.0}}, "ground_state": {"method": "r²SCAN", "program": "our DFT code", "energy_above_hull_meV_per_atom": 24, "magnetic_order": "none"}, "run_times": {"this_property": ["Our DFT code, r²SCAN single point with Bader charges (6 atoms, 972 k-points): 17 s on 4 vCPUs (AMD EPYC)."]}}